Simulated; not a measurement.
{"formula": "Sr2MgAu3Al4", "space_group": "P-4m2", "property": "optical response and colour of a metal", "method": {"name": "r²SCAN", "program": "dft", "known_error": "In our tests on 21 metals, its reflectance near 633 nm missed the measured one by 4 percentage points in the median, but by 19 to 28 in copper, TiN and AuAl₂, and in an earlier test by 38 in VN."}, "notes": ["The spectrum is that of independent particles, without local fields or spin–orbit coupling. The free electrons' damping isn't calculated, but taken as 0.1 eV. The transitions between bands are smeared by 0.1 eV, and their lifetimes, which would smooth peaks and dips, are left out.", "A reflectance is a flat surface's at normal incidence, and the colour is that of its mirror reflection in daylight. They and ε are means over polarisations. The film is free-standing and has that mean ε, and the sunlight is AM1.5G. The sphere is far smaller than the wavelength, and a value for a range is a mean over photon energy.", "r²SCAN puts the filled d bands of Au too high, so any transitions from them begin too low, in a true metal by some tenths of an eV.", "The lowest plasmon is taken as the first energy at which ε₁ rises through zero with an ε₂ under 2, or under 5 if that zero is sharp. The strongest peak of energy loss can lie far higher. Over 8 eV ε₁ often grazes zero, so the plasmon can be many eV wide, and another zero could have counted. Its energy hasn't been tested against measurement."], "structure": {"cell": {"a": 4.449, "c": 10.998}, "sites": [["Sr", "2g", 0, 0.5, 0.2556], ["Mg", "1a", 0, 0, 0], ["Au", "1b", 0.5, 0.5, 0], ["Au", "2g", 0, 0.5, 0.6239], ["Al", "1c", 0.5, 0.5, 0.5], ["Al", "1d", 0, 0, 0.5], ["Al", "2g", 0, 0.5, 0.8569]], "relaxed_in": "r²SCAN", "starting_structure": "a calculated one from the Alexandria database"}, "values": {"unscreened_plasma_energy_of_free_electrons_eV": 4.94, "least_unscreened_plasma_energy_over_polarisations_eV": 3.6, "polarisation_of_plasmon_and_onset": "across c", "lowest_plasmon_eV": 12.3, "interband_onset_eV": null, "reflectance_percent": {"450 nm": 49, "550 nm": 59, "633 nm": 64, "650 nm": 64}, "permittivity_at_633_nm": {"ε1": -9.1, "ε2": 14}, "interband_ε2": {"0.5 eV": 71, "0.75 eV": 43, "1 eV": 21, "1.25 eV": 16, "1.5 eV": 15, "2 eV": 13, "3 eV": 8.7, "5 eV": 4.9}, "plasmonic_quality_−ε1/ε2_at_633_nm": 0.65, "colour_CIELAB": {"L*": 82, "a*": -1, "b*": 9, "C*": 9}, "sunlight_absorbed_by_an_opaque_piece_percent": 34, "daylight_through_a_10_nm_film_percent": 34, "width_of_hyperbolic_range_eV": 0.0, "absorption_of_a_small_sphere_in_water_um2_per_um3": {"400 to 700 nm": 25, "700 to 1350 nm": 6.1}, "mean_interband_ε2_from_800_to_2500_nm": 29}, "ground_state": {"method": "r²SCAN", "program": "dft", "energy_above_hull_meV_per_atom": 47, "magnetic_order": "none"}, "notes_on_the_results": {"notes": ["The free electrons' plasma energy is 4.94 eV (5.5 across c and 3.6 along c). The plasmon is given for light polarised across c, where the crystal conducts best. With the transitions between bands, the lowest plasmon lies at 12.30 eV, where that polarisation's ε₁ rises through zero and ε₂, with the free electrons' part, is 1.0.", "Up to 8 eV, the mean ε₂ of the transitions between bands has a local peak of 8.4 at 4.0 eV. For light polarised across c, the ε₂ of the transitions between bands is already over 1 at 0.3 eV, the lowest energy that is looked at, so no onset is given. A clear window, in which it stays under 1 just above the plasmon, is looked for only where the plasmon lies under 5 eV.", "At 633 nm, by axis, ε is −6.8 + 15i across c and −14 + 12i along c. Depending on the polarisation, it reflects 60% across c and 73% along c, a contrast of 13 points.", "The absorption of a small sphere of it in water has no strong, clear peak between 0.5 and 5 eV, but rises to 99 μm² per μm³ by 5 eV. The sphere's plasmon needs ε₁ near −3.5 and a small ε₂.", "From 3.62 eV to 4.01 eV, ε₁ is negative for one polarisation and positive for another. But to count as hyperbolic it has to be larger in size than ε₂ in both, and no such range is 0.05 eV wide. Within that stretch it comes nearest at 3.90 eV, where ε is −1.5 + 7.5i across c and 1.8 + 8.8i along c."]}, "run_times": {"this_property": ["r²SCAN single point with independent-particle optics (10 atoms, 294 k-points, 147-point k-mesh for the optics, 125 bands, k·p interpolation between the k-points): 60 s on 4 vCPUs (AMD EPYC)."]}}